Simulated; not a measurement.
{"subject": "A step of wet etching: the Ti–O bond of Ti(OH)₃–OTi(OH)₃, attacked in water by F⁻, with no further water molecules", "context": "The cluster is a free molecule that stands for one site of TiO₂, with no lattice to hold it. A metal starts with at most four neighbours here, fewer than it has in many solids, and so may react far more easily than its film. Its levels include its uptake of water, which is taken to be fast, so they aren't like for like with a nonmetal's. It can take up only the case's own few waters, which it shares with any second metal, so it may still have too few. The etchant is met in ammonium fluoride and buffered HF. Clusters and etchants are crossed systematically, so this needn't be a workable etch, and one step's rate isn't a film's etch rate.", "cluster_smiles": "[OH][Ti]([OH])([OH])[O:2][Ti:1]([OH])([OH])[OH]", "etchant_smiles": "[F-:3]", "numbered_atoms": "1 is the centre, 2 leaves it, and 3 or an atom like it attacks. Protons on N, O, S and halogens are free to move, so the names are of the starting forms.", "total_charge": -1, "method": {"search": "A learned potential (OrbMol-v2), with a correction for the solvent that we fitted to DFT, searched at random for the complexes, intermediates and saddles, with protons passing directly or by way of the other molecules. It kept only paths on which the named etchant breaks the named bond, though a water may bind the centre too, and which leave the cluster's other bonds whole. So an attack by another of the molecules, on another bond or on a capping group may be faster. It also left out structures with a further bridge to a metal, which can be much lower. Most of that search ran on a quicker network that we taught to copy the potential, which then refined the lowest. A second search tried more of the waters on each metal, and other ways of sharing them and their protons, at the minima and saddles of the likelier paths, and a third did so again at those that then seemed to decide the barrier. DFT converged those that seemed clearly lower, and ωB97M-V chose among them. B3LYP-D4 binds each of a metal's ligands about 10 kJ/mol more weakly than ωB97M-V. That, and its liking for H₃O⁺, were then allowed for in choosing those forms, the paths and the side wells. All structures are closed shells, so no path by way of radicals, or of the solid's own electrons and holes, was searched.", "structures_and_vibrations": "B3LYP-D4 in PySCF, in a C-PCM continuum of water with SMD's radii (but at least 2 Å for metals), then converged the lowest candidates, followed each saddle downhill to both its ends by relaxations in short steps, and gave the vibrations, by differences of its forces. Its basis is def2-SVP on H to F, and def2-TZVP on heavier atoms without the main groups' f functions, with diffuse functions on N, chalcogens and halogens. Every structure, vibration and energy here is from DFT or beyond. ", "energies": "Final energies are single points by PySCF, in the def2-TZVPD basis with density fitting, in SMD's continuum of water at 25 °C, with SMD18's radii for Br and I and at least 2 Å for each metal. Elements past Kr have def2's scalar-relativistic core potentials, and there is no other relativity, no spin–orbit coupling and no counterpoise correction. The second continuum is C-PCM, with 1.2 times the van der Waals radii (1.32 Å for H, and at least 2.4 Å for metals) and no surface tensions. The values in a vacuum are on the same structures. There most ions with two or more negative charges don't bind their last electrons, which only the basis holds in. CCSD(T) is a composite estimate of its basis limit in a vacuum, with ωB97M-V's solvation energy added: Hartree–Fock in quadruple zeta, MP2's correlation extrapolated from triple and quadruple zeta (both by PySCF), and Psi4's DLPNO-CCSD(T) less its local MP2 in triple zeta, with its normal cut-offs, but for a tight one on pairs and looser ones on triples. The bases are jun-cc-pV(n+d)Z for H, B to F and Al to Cl, cc-pwCVnZ for the d block, and aug-cc-pwCVnZ less its highest diffuse shell for the heavier p block, with core potentials from Cu on. The d block's outer cores and the heavier p block's d shells are correlated, and other cores are frozen. On 14 small reactions of ours, the local approximation was 0.014 eV (0.6% of their mean size) from canonical CCSD(T) on average, and at most 0.04 eV (3%), and bound every complex a little too weakly.", "charges_and_bond_orders": "Charges, Wiberg's bond orders (both in intrinsic atomic orbitals) and frontier levels are ωB97M-V's in SMD. Atoms are numbered by their lines in that point's own structure, and angles are in degrees.", "free_energies": "A free energy adds to each method's energy the zero-point and thermal terms of a rigid rotor and harmonic oscillator, with Grimme's free-rotor entropy for soft modes, at 1 mol/L. Each state is the lowest arrangement that was found for it, with no symmetry number or entropy of conformers, so values are for one bond. Changes of conformer and of hydrogen bonds, the moves of protons away from an intermediate's centre or within the reactants' and products' complexes, and a metal's uptake of water are all taken to be fast.", "barriers_and_rates": "The barrier is the largest rise in free energy along the path, from the separate reactants, their complex, or any intermediate that is reached before that rise's top. B3LYP-D4, with estimated thermal terms, judges which minima off the path are so reached. But where such a minimum seemed deep enough to raise the barrier, and its way in lay within about 30 kJ/mol of that top, ωB97M-V at 25 °C settles it for all methods. Every method's barrier is along the path that is lowest by ωB97M-V, which needn't be its own lowest. Rates are Eyring's, with no tunnelling or recrossing. The continuum is that of pure water at 25 °C at every temperature, which is a rough stand-in for a hot or concentrated bath, and its own entropy is counted in the energy. Bringing molecules together costs a gas's entropy here, so a barrier from the separate reactants probably grows too fast with temperature, by roughly 15 kJ/mol in 100 K, and these rates give no reliable activation energy."}, "known_errors": "These calculations missed their check against measurements, in every method. On 31 measured rates of molecules in water, ωB97M-V's barriers are 13 kJ/mol (17%) off on average, which is over a hundredfold in rate. It orders 49 of 53 clearly different pairs of molecules' rates rightly, but its differences are about as far off as the measured ones are large. Against 19 etch rates of Si, Ge and their compounds, each taken as one site's barrier, it's 27 kJ/mol (30%) off, and orders only 16 of 21 clear pairs rightly, so it doesn't predict selectivities. Its 22 activation energies are 30 kJ/mol (51%) too low on average. No molecule tested an oxidation, fluoride's attack on Si, or any bond of Si or Ge but Si–O, and nothing tested HfO₂, ZrO₂, a low-k film or any III–V compound but AlN. For metals, ωB97M-V's barriers are 15 kJ/mol (29%) too low on average for eight exchanges on dissolved Al and Ga. Against nine etch rates of metals' oxides they are 44 (54%) too low, and order only 8 of 14 clear pairs rightly. The continuum alone hydrates a small ion too weakly, so with few waters the separate reactants lie too high, by tens of kJ/mol where there are none, and the levels above them are too low. The barrier can still be much higher, with so little water to carry a proton or hydrate the group that leaves. In our own tests, three new searches in place of the one, with an earlier and less thorough way of following them up, moved 102 barriers by 4 kJ/mol (6%) on average, 13 of them by over 10, and by at most 26. Converging and vibrating the structures again in a triple-zeta basis on every atom moved 21 smaller cases' barriers by 1.2 kJ/mol (1.4%) on average, and by at most 4. The forces leave out the grid's response. Adding it, on a finer grid, moved 34 structures' free energies by 0.3 kJ/mol on average (0.4% of a typical barrier), and by at most 3.", "separate_reactants": {"about": "The zero of every level is the cluster alone at 1 mol/L, and the etchant together with its waters at 1 mol/L, each in the continuum. Its metal has taken up no more water there, so the other levels include any that it then binds.", "cluster": {"centre": "Ti6", "centre's_charge": 1.53, "centre's_neighbours": [{"atoms": "Ti6–O5", "group": "O(Ti), which leaves", "length_ang": 1.803, "bond_order": 0.99, "charge": -0.75, "hydrogen_bonds_accepted": 0}, {"atoms": "Ti6–O7", "group": "OH", "length_ang": 1.813, "bond_order": 0.99, "charge": -0.79, "hydrogen_bonds_accepted": 0, "angle_from_the_leaving_atom": 113}, {"atoms": "Ti6–O8", "group": "OH", "length_ang": 1.843, "bond_order": 0.87, "charge": -0.8, "hydrogen_bonds_accepted": 1, "angle_from_the_leaving_atom": 102}, {"atoms": "Ti6–O9", "group": "OH", "length_ang": 1.822, "bond_order": 0.96, "charge": -0.8, "hydrogen_bonds_accepted": 0, "angle_from_the_leaving_atom": 112}], "highest_filled_eV": -11.124, "lowest_empty_eV": 0.459}, "etchant_with_its_waters": {"molecules": "F⁻", "highest_filled_eV": -10.196}}, "mechanism": "binding first: the metal takes a new group, beside its waters or in place of one, and the bond breaks afterwards", "lowest_path_found": [{"point": "the reactants' complex", "molecules": "Ti₂H₆O₇ + F⁻", "free_energy_at_25_C_kJ_per_mol": {"ωB97M-V": -67.6, "PBE0-D3(BJ)": -76.1, "r²SCAN-D4": -83.9, "LC-ωPBE-D3(BJ)": -66.2, "ωB97M-V in C-PCM": -74.8}, "energy_without_thermal_terms_by_ωB97M-V_kJ_per_mol": -91.4, "centre": "Ti6", "centre's_charge": 1.49, "centre's_neighbours": [{"atoms": "Ti6–O5", "group": "O(Ti), which leaves", "length_ang": 1.82, "bond_order": 0.91, "charge": -0.78, "hydrogen_bonds_accepted": 0}, {"atoms": "Ti6–O7", "group": "OH", "length_ang": 1.843, "bond_order": 0.9, "charge": -0.83, "hydrogen_bonds_accepted": 0, "angle_from_the_leaving_atom": 109}, {"atoms": "Ti6–O8", "group": "OH", "length_ang": 1.844, "bond_order": 0.89, "charge": -0.84, "hydrogen_bonds_accepted": 0, "angle_from_the_leaving_atom": 109}, {"atoms": "Ti6–O9", "group": "OH", "length_ang": 1.769, "bond_order": 1.15, "charge": -0.79, "hydrogen_bonds_accepted": 0, "angle_from_the_leaving_atom": 109}]}, {"point": "saddle 1", "what": "Between the two ends of its descents, Ti6–F10 forms.", "unstable_mode_per_cm": "112i", "that_mode_mostly_changes": ["Ti6–F10"], "free_energy_at_25_C_kJ_per_mol": {"ωB97M-V": -51.0, "PBE0-D3(BJ)": -54.0, "r²SCAN-D4": -67.2, "LC-ωPBE-D3(BJ)": -45.5, "ωB97M-V in C-PCM": -57.2}, "energy_without_thermal_terms_by_ωB97M-V_kJ_per_mol": -83.7, "centre": "Ti6", "centre's_charge": 1.51, "centre's_neighbours": [{"atoms": "Ti6–O5", "group": "O(Ti), which leaves", "length_ang": 1.815, "bond_order": 0.94, "charge": -0.78, "hydrogen_bonds_accepted": 0}, {"atoms": "Ti6–O7", "group": "OH", "length_ang": 1.82, "bond_order": 1.0, "charge": -0.78, "hydrogen_bonds_accepted": 0, "angle_from_the_leaving_atom": 107}, {"atoms": "Ti6–O8", "group": "OH", "length_ang": 1.839, "bond_order": 0.91, "charge": -0.84, "hydrogen_bonds_accepted": 0, "angle_from_the_leaving_atom": 112}, {"atoms": "Ti6–O9", "group": "OH", "length_ang": 1.841, "bond_order": 0.91, "charge": -0.84, "hydrogen_bonds_accepted": 0, "angle_from_the_leaving_atom": 112}, {"atoms": "Ti6–F10", "group": "F", "length_ang": 2.723, "bond_order": 0.08, "charge": -0.71, "hydrogen_bonds_accepted": 3, "angle_from_the_leaving_atom": 86}]}, {"point": "intermediate 1", "what": "an intermediate with the bond whole, and a new group other than water on the metal", "molecules": "Ti₂H₄O₆F⁻ + H₂O", "free_energy_at_25_C_kJ_per_mol": {"ωB97M-V": -89.4, "PBE0-D3(BJ)": -93.6, "r²SCAN-D4": -100.2, "LC-ωPBE-D3(BJ)": -87.4, "ωB97M-V in C-PCM": -95.2}, "energy_without_thermal_terms_by_ωB97M-V_kJ_per_mol": -124.6, "centre": "Ti6", "centre's_charge": 1.46, "centre's_neighbours": [{"atoms": "Ti6–O5", "group": "O(Ti), which leaves", "length_ang": 1.874, "bond_order": 0.74, "charge": -0.79, "hydrogen_bonds_accepted": 0}, {"atoms": "Ti6–O8", "group": "OH", "length_ang": 1.858, "bond_order": 0.85, "charge": -0.87, "hydrogen_bonds_accepted": 0, "angle_from_the_leaving_atom": 109}, {"atoms": "Ti6–O9", "group": "O", "length_ang": 1.683, "bond_order": 1.63, "charge": -0.81, "hydrogen_bonds_accepted": 1, "angle_from_the_leaving_atom": 110}, {"atoms": "Ti6–F10", "group": "F", "length_ang": 1.85, "bond_order": 0.66, "charge": -0.59, "hydrogen_bonds_accepted": 0, "angle_from_the_leaving_atom": 109}]}, {"point": "saddle 2", "what": "Between the two ends of its descents, Ti6–O5 breaks.", "unstable_mode_per_cm": "83i", "that_mode_mostly_changes": ["O5–Ti6"], "free_energy_at_25_C_kJ_per_mol": {"ωB97M-V": -44.4, "PBE0-D3(BJ)": -41.9, "r²SCAN-D4": -53.7, "LC-ωPBE-D3(BJ)": -40.2, "ωB97M-V in C-PCM": -47.5}, "energy_without_thermal_terms_by_ωB97M-V_kJ_per_mol": -86.9, "centre": "Ti6", "centre's_charge": 1.54, "centre's_neighbours": [{"atoms": "Ti6–O5", "group": "O(Ti), which leaves", "length_ang": 2.944, "bond_order": 0.08, "charge": -0.79, "hydrogen_bonds_accepted": 0}, {"atoms": "Ti6–O7", "group": "OH", "length_ang": 1.795, "bond_order": 1.05, "charge": -0.8, "hydrogen_bonds_accepted": 0, "angle_from_the_leaving_atom": 77}, {"atoms": "Ti6–O8", "group": "OH", "length_ang": 1.829, "bond_order": 0.97, "charge": -0.8, "hydrogen_bonds_accepted": 0, "angle_from_the_leaving_atom": 176}, {"atoms": "Ti6–O9", "group": "OH", "length_ang": 1.796, "bond_order": 1.05, "charge": -0.79, "hydrogen_bonds_accepted": 0, "angle_from_the_leaving_atom": 77}, {"atoms": "Ti6–F10", "group": "F", "length_ang": 1.831, "bond_order": 0.7, "charge": -0.56, "hydrogen_bonds_accepted": 0, "angle_from_the_leaving_atom": 74}]}, {"point": "the products' complex", "molecules": "TiH₄O₄ + TiH₂O₃F⁻", "free_energy_at_25_C_kJ_per_mol": {"ωB97M-V": -63.7, "PBE0-D3(BJ)": -65.7, "r²SCAN-D4": -72.0, "LC-ωPBE-D3(BJ)": -61.7, "ωB97M-V in C-PCM": -57.7}, "energy_without_thermal_terms_by_ωB97M-V_kJ_per_mol": -103.9, "centre": "Ti6", "centre's_charge": 1.45, "centre's_neighbours": [{"atoms": "Ti6–O5", "group": "OH(Ti), which leaves", "length_ang": 3.738, "bond_order": 0, "charge": -0.82, "hydrogen_bonds_accepted": 0}, {"atoms": "Ti6–O7", "group": "OH", "length_ang": 1.88, "bond_order": 0.77, "charge": -0.84, "hydrogen_bonds_accepted": 1}, {"atoms": "Ti6–O8", "group": "O", "length_ang": 1.661, "bond_order": 1.81, "charge": -0.78, "hydrogen_bonds_accepted": 0}, {"atoms": "Ti6–O9", "group": "OH", "length_ang": 1.882, "bond_order": 0.76, "charge": -0.84, "hydrogen_bonds_accepted": 1}, {"atoms": "Ti6–F10", "group": "F", "length_ang": 1.874, "bond_order": 0.59, "charge": -0.58, "hydrogen_bonds_accepted": 1}]}], "barrier": {"at_25_C_kJ_per_mol": {"ωB97M-V": 45.0, "PBE0-D3(BJ)": 51.7, "r²SCAN-D4": 46.5, "LC-ωPBE-D3(BJ)": 47.2, "ωB97M-V in C-PCM": 47.7}, "range_over_the_methods_kJ_per_mol": 6.7, "that_range_as_percent_of_ωB97M-V's_barrier": 15, "by_ωB97M-V_it_runs": "from intermediate 1 to saddle 2", "its_parts_by_ωB97M-V_kJ_per_mol": {"energy_in_a_vacuum": 58.7, "the_continuum": -21.0, "zero_point_energy": -0.7, "thermal_enthalpy": -4.5, "minus_T_times_entropy": 12.5}, "the_same_rise_by_the_structures'_B3LYP-D4_kJ_per_mol": 54.2}, "rates": [{"celsius": 25, "barrier_by_ωB97M-V_kJ_per_mol": 45.0, "log10_of_the_rate_per_second_with_1_mol_per_L_of_etchant": {"ωB97M-V": 4.9, "PBE0-D3(BJ)": 3.7, "r²SCAN-D4": 4.6, "LC-ωPBE-D3(BJ)": 4.5, "ωB97M-V in C-PCM": 4.4}}, {"celsius": 80, "barrier_by_ωB97M-V_kJ_per_mol": 46.7, "log10_of_the_rate_per_second_with_1_mol_per_L_of_etchant": {"ωB97M-V": 6.0, "PBE0-D3(BJ)": 5.0, "r²SCAN-D4": 5.7, "LC-ωPBE-D3(BJ)": 5.6, "ωB97M-V in C-PCM": 5.6}}], "net_reaction": {"about": "That bond's reaction with the neutral reagent, between separate molecules in the continuum with no explicit water, each at 1 mol/L but for water, which is pure. Against eight measured equilibria, ωB97M-V's net reactions are 28 kJ/mol (109%) too favourable for the four in which HF replaces a borate's OH, and 6 (47%) off on average for the rest. Against the NBS tables (Wagman et al., J. Phys. Chem. Ref. Data 11, Suppl. 2, 1982), ωB97M-V in SMD hydrates a lone HF 14 kJ/mol (43%) too weakly, and a water 4 kJ/mol (16%) too strongly, which by itself makes the side with HF too high.", "smiles": "F + [OH][Ti]([OH])([OH])[O][Ti]([OH])([OH])[OH] >> [OH][Ti]([OH])([OH])[F] + [OH][Ti]([OH])([OH])[OH]", "free_energy_at_25_C_kJ_per_mol": {"ωB97M-V": -37.7, "PBE0-D3(BJ)": -33.2, "r²SCAN-D4": -36.6, "LC-ωPBE-D3(BJ)": -39.4, "CCSD(T)": -19.1, "ωB97M-V in C-PCM": -35.1}, "energy_without_thermal_terms_by_ωB97M-V_kJ_per_mol": -18.0}, "other_saddles_or_held_points": {"about": "These are the structures' own B3LYP-D4 energies, with no thermal terms, above the reactants' complex. None is on the paths above.", "list": [{"between": ["the products' complex", "an intermediate with the bond whole, and a new group other than water on the metal"], "is_a_saddle": true, "energy_kJ_per_mol": 14.7, "changing_bonds_ang": ["O–Ti 2.91"]}, {"between": ["intermediate 1", "an intermediate with the bond whole, and a new group other than water on the metal"], "is_a_saddle": true, "energy_kJ_per_mol": 44.0, "changing_bonds_ang": ["O–H 1.44", "O–H 1.05", "O–H 1.07", "O–H 1.52"]}]}, "starts_in_the_search": 11281, "series": ["M(OH)₃–OM(OH)₃, in which what changes is the element M", "Ti(OH)₃–OTi(OH)₃ with each etchant"], "structures_ang": {"the separate cluster": ["O -1.790 0.089 1.139", "Ti -1.067 1.429 0.166", "O -0.587 2.858 1.194", "O -2.197 2.038 -1.131", "O 0.405 0.627 -0.563", "Ti 1.207 -0.985 -0.468", "O 2.856 -0.917 0.282", "O 0.030 -1.947 0.574", "O 1.415 -1.752 -2.107", "H -1.312 -0.775 1.121", "H -0.229 2.789 2.094", "H -2.827 1.477 -1.610", "H 3.134 -0.312 0.989", "H 0.258 -2.747 1.076", "H 0.703 -1.872 -2.757"], "the reactants' complex": ["O -0.301 -0.500 -2.165", "Ti 1.221 -0.421 -1.266", "O 2.236 -1.939 -1.519", "O 2.233 1.020 -1.809", "O 0.846 -0.249 0.507", "Ti -0.359 0.357 1.730", "O -0.252 -0.689 3.243", "O 0.092 2.081 2.206", "O -1.976 0.303 1.015", "F -2.592 -0.240 -1.305", "H -1.279 -0.398 -1.835", "H 1.886 -2.741 -1.937", "H 1.862 1.768 -2.304", "H -0.964 -1.287 3.520", "H -0.383 2.859 1.873", "H -2.269 0.077 0.047"], "saddle 1": ["O 2.605 1.567 0.912", "Ti 0.793 1.267 1.040", "O -0.116 2.161 -0.192", "O 0.274 1.709 2.750", "O 0.417 -0.486 0.690", "Ti -0.399 -1.589 -0.497", "O 0.001 -3.296 -0.008", "O 0.270 -1.409 -2.200", "O -2.234 -1.463 -0.403", "F -1.312 0.669 -1.713", "H 3.027 1.934 0.119", "H -0.655 1.582 -0.880", "H -0.591 2.092 2.966", "H 0.481 -3.556 0.794", "H -0.112 -0.568 -2.532", "H -2.449 -0.615 -0.846"], "intermediate 1": ["O -2.158 0.848 -1.675", "Ti -0.681 1.379 -0.697", "O 0.763 0.962 -1.695", "O -0.757 3.190 -0.343", "O -0.645 0.548 0.875", "Ti -0.237 -1.019 1.819", "O 2.636 -0.704 -0.766", "O -1.513 -2.313 1.430", "O 1.292 -1.563 1.374", "F -0.266 -0.653 3.631", "H -3.045 0.830 -1.282", "H 1.490 0.344 -1.392", "H -0.521 3.859 -1.005", "H 2.164 -1.070 0.035", "H -1.285 -3.172 1.043", "H 2.766 -1.465 -1.352"], "saddle 2": ["O 1.501 0.862 -1.211", "Ti 0.866 -0.933 -1.245", "O 1.506 -1.908 -2.708", "O 1.225 -1.773 0.424", "O -0.796 -0.755 -1.237", "Ti -1.526 0.826 1.138", "O -0.455 1.944 0.229", "O -2.086 1.758 2.609", "O -0.703 -0.601 1.855", "F -3.095 0.456 0.270", "H 2.446 1.048 -1.099", "H 0.936 -2.267 -3.404", "H 2.139 -1.898 0.721", "H 0.339 1.647 -0.308", "H -2.350 2.690 2.544", "H 0.053 -1.095 1.422"], "the products' complex": ["O 2.127 -0.364 -0.714", "Ti 0.932 0.833 -1.422", "O 1.704 1.734 -2.818", "O 0.493 2.014 -0.114", "O -0.548 -0.082 -1.901", "Ti -0.763 -1.072 1.697", "O -0.558 0.765 2.039", "O -1.468 -1.842 2.989", "O -1.805 -1.273 0.143", "F 0.930 -1.798 1.357", "H 1.826 -0.938 0.024", "H 1.531 1.536 -3.752", "H 0.099 1.658 0.729", "H -0.789 1.195 2.875", "H -2.609 -1.810 0.085", "H -1.102 -0.557 -1.218"]}, "run_times": ["search by a learned potential (OrbMol-v2) plus a model of solvation, 4 runs (15 to 16 atoms): 144 to 858 s each on 16 vCPUs (AMD EPYC).", "convergence of saddles, with the descents to their ends, by B3LYP-D4 in C-PCM water, in PySCF, 4 runs (16 atoms): 457 to 665 s each on 8 vCPUs (AMD EPYC).", "relaxation of the lowest candidates by B3LYP-D4 in C-PCM water, in PySCF, 5 runs (15 to 16 atoms): 55 to 490 s each on 8 vCPUs (AMD EPYC, Intel Xeon).", "vibrations by B3LYP-D4 in C-PCM water, in PySCF, 6 runs (15 to 16 atoms): 313 to 415 s each on 16 vCPUs (AMD EPYC).", "def2-TZVPD single points in PySCF, in four functionals in SMD water, and in ωB97M-V also in C-PCM and a vacuum, 11 runs (1 to 16 atoms): 8 to 803 s each on 4 vCPUs (AMD EPYC, Intel Xeon).", "relaxation of the lowest candidates by B3LYP-D4 in C-PCM water, in PySCF, 4 runs (1 to 9 atoms): 10 to 163 s each on 4 vCPUs (AMD EPYC).", "search by a learned potential (OrbMol-v2) plus a model of solvation, 3 runs (2 to 9 atoms): 11 to 205 s each on 4 vCPUs (AMD EPYC, Intel Xeon).", "vibrations by B3LYP-D4 in C-PCM water, in PySCF, 3 runs (2 to 9 atoms): 7 to 149 s each on 4 vCPUs (AMD EPYC)."]}